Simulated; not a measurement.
{"formula": "MgMn5S8", "space_group": "I-4m2", "property": "magnetic ground state among collinear orders", "method": {"name": "r²SCAN", "program": "dft", "known_error": "On metals of V to Ni other than oxides and halides in our tests, it told rightly whether a magnet has a net moment or is an antiferromagnet in 82 of 96, made strong magnets' net moments 14% too large on average, and gave moments to 13 of 22 that have no magnetic order. Its competing phases and elements may have used any of our builds. Put on one zero, their energies agreed within 0.13 meV per atom in nine of ten, but about one magnetic run in fifty ended in another state."}, "notes": ["The moments are spins alone, and a site's is that within a sphere whose radius is about 0.4 of its atom's shortest bond.", "A label such as Mn1 counts that element's sites, in the structure's order.", "The polarisation is averaged over about 0.1 eV.", "Moments that are too large can reverse the polarisation's sign, as they do in iron.", "In our tests r²SCAN made most magnetic metals' net moments too large, a few by over half. A weak moment can be several times too large, and even a large one may not be real.", "Without a U, r²SCAN can turn an insulating sulfide or selenide with moments into a metal, as r²SCAN did GaV₄S₈ in our tests, though most such metals had no gap in HSE06 either.", "r²SCAN's large moments on Mn made several metals' volumes over 5% too large in our tests."], "caution": "Some of these results are doubtful; see the notes after them.", "values": {"magnetic_order": "ferrimagnetic", "kind_of_order_is_decided_in_this_method": false, "net_moment_μB_per_formula_unit": 4.72, "magnetisation_T": 0.21, "site_moments_μB": {"Mn1": 4.06, "Mn2": [3.68, -3.63], "S1": [0.03, -0.03], "S2": [0.05, -0.05]}, "spin_polarisation_at_fermi_level_percent": 10, "list_of_orders": [{"order": "parallel spins", "energy_meV_per_magnetic_atom": 0}, {"order": "spins opposed in none of the Mn2–Mn2 pairs at 3.60 Å, none at 3.66 Å and all of the Mn1–Mn2 pairs at 4.26 Å", "energy_meV_per_magnetic_atom": 0.9}, {"order": "spins opposed in half of the Mn2–Mn2 pairs at 3.60 Å, half at 3.66 Å and 1/4 of the Mn1–Mn2 pairs at 4.26 Å", "energy_meV_per_magnetic_atom": 18.8}, {"order": "the ground state's order (spins opposed in 2/3 of the Mn2–Mn2 pairs at 3.60 Å, 2/3 at 3.66 Å and half of the Mn1–Mn2 pairs at 4.26 Å)", "energy_meV_per_magnetic_atom": 26}]}, "structure": {"cell": {"a": 7.434, "c": 9.643}, "sites": [["Mg", "2a", 0, 0, 0], ["Mn", "2c", 0, 0.5, 0.25], ["Mn", "8i", 0.2504, 0, 0.3751], ["S", "8i", 0.2273, 0, 0.6197], ["S", "8i", 0.2763, 0, 0.1323]], "relaxed_in": "r²SCAN", "starting_structure": "a calculated one from the Alexandria database"}, "ground_state": {"method": "r²SCAN", "program": "dft", "energy_above_hull_meV_per_atom": 48}, "notes_on_the_results": {"notes": ["By their coarse meshes of k-points, the list's energies can be several meV off.", "The crystal's relaxation began in space group F-43m with 14 atoms in the primitive cell, and didn't keep that symmetry.", "The magnetic order is undecided, since the lowest states are too close to rank with confidence. One of them has a net moment of 11.0 μB per formula unit, and the values are for another. Spins are opposed in all of the Mn2–Mn2 pairs at 3.57 Å and in none at 3.72 Å.", "This is the lowest state found from 12 collinear starts. The list's distances and energies, per Mn, are from rougher runs with fewer k-points, on the structure relaxed from parallel spins. With the two compared states relaxed and with the full k-points, this state lies 12.4 meV per Mn below parallel spins. The list leaves out further states, from +21 up.", "This order ends lower than in the list, after a relaxation that strains the crystal by up to 6.3% and shifts atoms by up to 0.06 Å."]}}